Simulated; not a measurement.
{"material": "amorphous Ta₀.₇Si₀.₃O₂.₃₅ on GaN", "family": "amorphous insulators on GaN and silicon carbide", "design": {"channel": "GaN", "host": "Ta", "guest": "Si", "share": 0.3, "nitrogen": 0}, "what": "one cell of amorphous Ta₀.₇Si₀.₃O₂.₃₅", "formula": "Ta22O73Si9", "method": "Quenched from the melt with the learned potential PET-MAD, which also gave the vibrations, and relaxed with its cell in r²SCAN (our DFT code). The gap with vibrations is from one snapshot, so its difference from the gap at rest is noisy. A gap is at Γ. It passes over one filled level for every 20 anions, and up to as many empty ones that are spread over fewer than ten atoms. The optical permittivity is from r²SCAN in VASP.", "check_against_measurements": {"summary": "Barriers for holes were compared with 18 photoemission values from three groups, mostly of simple oxides on GaN. A change of insulator within one group's values was 0.63 eV off, against 1.03 eV for predicting no change, but among the metal oxides alone it was hardly better than predicting no change. Barriers for electrons failed the same check (1.6 eV off, no better than no change), and oxynitrides, the interface's own dipole and the other properties are unchecked.", "properties": {"barrier for holes": {"bar": "missed, with an error in a change of 0.63 eV, where 0.5 was allowed and predicting no change gives 1.03", "least_change_taken_as_resolved": "0.65 eV"}}, "failed": {"barrier for electrons": "an error in a change of 1.63 eV, against a bar of 0.50 and 1.60 for predicting no change"}}, "known_limit": "Against 12 measured cases on GaN and SiC, ten of this method's conduction edges were within about 0.8 eV, as often high as low. MgO's was about 3 eV too low, and that of an oxide of Al and Ti 1.5 eV too high. So a change in the barrier for electrons between insulators was no better than predicting none.", "caveats": ["By our own rule, a cell is partly crystallised if its cations' strongest Bragg peak is over half a perfect crystal's. Glassy ones have 0.15 to 0.4 of it, and some lie between.", "The hybrid's gaps of these glasses can miss those of real films by about 2 eV either way. Silica's is 9.9 eV against a measured 8.9 (Afanas'ev and Stesmans, 2000), and MgO's barriers on GaN are 2.3 eV for holes and 0.1 for electrons, against a measured 1.2 and 2.8 (Supardan and colleagues, 2019)."], "quench_ps": 14.1, "partly_crystallised": false, "density_g_cm3": 5.551, "optical_permittivity_zz": 3.449, "gap_ev": {"r2scan": 4.06, "hse06": 5.158, "dielectric_dependent_pbe0": 6.308, "dielectric_dependent_pbe0_with_vibrations": 6.01}, "cations": {"Si": {"anions_around": 4.0, "median_bond_angstrom": 1.626}, "Ta": {"anions_around": 5.227, "median_bond_angstrom": 1.928}}, "largest_force_left_ev_angstrom": 0.03, "structure_from_learned_potential": {"lattice_angstrom": [[11.697, 0.0, 0.0], [0.0, 11.697, 0.0], [0.0, 0.0, 11.697]], "sites_fractional": [["O", 0.3954, 0.742, 0.5174], ["Si", 0.7287, 0.058, 0.2226], ["Ta", 0.4346, 0.9888, 0.6562], ["O", 0.2275, 0.7032, 0.6259], ["Si", 0.5934, 0.9172, 0.0512], ["O", 0.7983, 0.691, 0.812], ["O", 0.9161, 0.5272, 0.6343], ["Si", 0.2262, 0.8799, 0.0951], ["O", 0.2724, 0.9232, 0.5544], ["O", 0.0169, 0.5831, 0.4216], ["Ta", 0.1219, 0.0291, 0.5255], ["O", 0.3431, 0.1908, 0.8893], ["O", 0.1416, 0.0634, 0.877], ["O", 0.67, 0.5159, 0.7254], ["O", 0.8595, 0.0801, 0.2631], ["Ta", 0.3569, 0.6874, 0.7251], ["O", 0.0784, 0.2132, 0.2858], ["O", 0.0879, 0.2786, 0.8216], ["Ta", 0.932, 0.2073, 0.3469], ["O", 0.9969, 0.6408, 0.9338], ["O", 0.693, 0.1769, 0.1551], ["Ta", 0.9225, 0.2828, 0.8452], ["O", 0.9312, 0.4457, 0.8429], ["O", 0.5174, 0.2496, 0.4306], ["O", 0.6784, 0.1324, 0.6056], ["O", 0.649, 0.0429, 0.3373], ["O", 0.1511, 0.1277, 0.6404], ["O", 0.4105, 0.1246, 0.5729], ["O", 0.2177, 0.2513, 0.1138], ["O", 0.3384, 0.4304, 0.0126], ["Ta", 0.928, 0.5972, 0.7862], ["Ta", 0.5038, 0.1549, 0.9152], ["Ta", 0.9822, 0.7141, 0.0772], ["O", 0.5985, 0.6456, 0.2138], ["O", 0.4601, 0.5877, 0.6679], ["O", 0.5128, 0.0207, 0.0053], ["O", 0.1063, 0.8192, 0.0636], ["Ta", 0.0779, 0.6844, 0.3168], ["O", 0.5148, 0.3822, 0.6143], ["Ta", 0.4402, 0.7219, 0.2111], ["O", 0.7313, 0.4601, 0.5204], ["O", 0.2075, 0.0687, 0.3934], ["O", 0.8443, 0.6195, 0.1187], ["O", 0.199, 0.0021, 0.156], ["O", 0.877, 0.8274, 0.0157], ["Ta", 0.2151, 0.1878, 0.7868], ["Si", 0.4021, 0.5462, 0.97], ["O", 0.7651, 0.2355, 0.4037], ["O", 0.6941, 0.4196, 0.1948], ["Ta", 0.6419, 0.1579, 0.4515], ["Si", 0.4061, 0.4841, 0.357], ["O", 0.3669, 0.1845, 0.2478], ["Ta", 0.8021, 0.8413, 0.8735], ["O", 0.7266, 0.4012, 0.9784], ["O", 0.509, 0.8006, 0.3445], ["Ta", 0.7338, 0.1189, 0.7612], ["O", 0.8889, 0.311, 0.2148], ["O", 0.7673, 0.3013, 0.7772], ["Ta", 0.3665, 0.312, 0.124], ["O", 0.4173, 0.409, 0.2405], ["O", 0.3327, 0.4005, 0.4475], ["O", 0.5287, 0.0598, 0.7647], ["O", 0.8079, 0.579, 0.3604], ["O", 0.8915, 0.2484, 0.9947], ["Ta", 0.4022, 0.2957, 0.5533], ["Ta", 0.8868, 0.4902, 0.4815], ["O", 0.3067, 0.0184, 0.7635], ["O", 0.0272, 0.6978, 0.7102], ["Si", 0.2249, 0.9549, 0.8592], ["O", 0.525, 0.51, 0.9155], ["O", 0.8956, 0.1367, 0.7697], ["Ta", 0.5953, 0.533, 0.5719], ["Si", 0.2646, 0.7882, 0.5195], ["O", 0.9476, 0.8796, 0.8041], ["Si", 0.0493, 0.8341, 0.7248], ["Ta", 0.2167, 0.1359, 0.2398], ["Ta", 0.6374, 0.4142, 0.8445], ["O", 0.51, 0.8348, 0.1182], ["O", 0.4215, 0.8303, 0.7369], ["O", 0.1859, 0.7714, 0.4075], ["O", 0.5409, 0.2916, 0.8213], ["Ta", 0.7749, 0.3038, 0.1069], ["O", 0.2979, 0.2885, 0.6784], ["O", 0.7485, 0.96, 0.7713], ["Ta", 0.7334, 0.5708, 0.2215], ["O", 0.3318, 0.6174, 0.8693], ["O", 0.9884, 0.0993, 0.4634], ["O", 0.5248, 0.5067, 0.4246], ["O", 0.0523, 0.8982, 0.6012], ["Si", 0.5218, 0.7892, 0.4796], ["O", 0.6985, 0.9582, 0.1346], ["O", 0.4948, 0.2505, 0.0494], ["O", 0.9455, 0.3481, 0.4461], ["O", 0.1686, 0.8461, 0.7957], ["O", 0.2959, 0.8024, 0.1845], ["O", 0.6758, 0.1412, 0.9088], ["O", 0.612, 0.6936, 0.5291], ["O", 0.0923, 0.6147, 0.1749], ["O", 0.2878, 0.9092, 0.9732], ["O", 0.6563, 0.8525, 0.9463], ["O", 0.3601, 0.6071, 0.314], ["O", 0.9694, 0.7762, 0.257], ["O", 0.5336, 0.9128, 0.5462], ["O", 0.4155, 0.6272, 0.0791]]}, "structure_after_r2scan": {"lattice_angstrom": [[11.762, 0.035, -0.178], [0.035, 11.777, 0.142], [-0.178, 0.142, 11.669]], "sites_fractional": [["O", 0.3946, 0.7411, 0.5207], ["Si", 0.7287, 0.0625, 0.224], ["Ta", 0.4354, 0.9881, 0.6577], ["O", 0.2298, 0.7037, 0.6294], ["Si", 0.5992, 0.9146, 0.0527], ["O", 0.797, 0.694, 0.8077], ["O", 0.9145, 0.5331, 0.6327], ["Si", 0.2239, 0.8822, 0.0943], ["O", 0.2729, 0.9212, 0.5556], ["O", 0.0196, 0.577, 0.4223], ["Ta", 0.1218, 0.0242, 0.5234], ["O", 0.3416, 0.1885, 0.8845], ["O", 0.1423, 0.0627, 0.8678], ["O", 0.6731, 0.5151, 0.7261], ["O", 0.8593, 0.0848, 0.2668], ["Ta", 0.3648, 0.6848, 0.7237], ["O", 0.0756, 0.2144, 0.2866], ["O", 0.0869, 0.2786, 0.8142], ["Ta", 0.9314, 0.2101, 0.3516], ["O", 0.9938, 0.6389, 0.9367], ["O", 0.6952, 0.1813, 0.1522], ["Ta", 0.9231, 0.2852, 0.8469], ["O", 0.9317, 0.4467, 0.8402], ["O", 0.5186, 0.2519, 0.4308], ["O", 0.6798, 0.1332, 0.6069], ["O", 0.6493, 0.048, 0.3367], ["O", 0.1541, 0.125, 0.6342], ["O", 0.41, 0.1226, 0.569], ["O", 0.2146, 0.2511, 0.1078], ["O", 0.3418, 0.4305, 0.0116], ["Ta", 0.9253, 0.5999, 0.7862], ["Ta", 0.5023, 0.1545, 0.9167], ["Ta", 0.9829, 0.7127, 0.0778], ["O", 0.5974, 0.6441, 0.2213], ["O", 0.4644, 0.583, 0.6683], ["O", 0.5166, 0.0165, 0.0026], ["O", 0.1069, 0.8169, 0.0653], ["Ta", 0.0818, 0.678, 0.3186], ["O", 0.5177, 0.38, 0.6144], ["Ta", 0.4414, 0.7225, 0.2106], ["O", 0.7322, 0.462, 0.5204], ["O", 0.1978, 0.0574, 0.3866], ["O", 0.8401, 0.6275, 0.1154], ["O", 0.1953, 0.0039, 0.1507], ["O", 0.8842, 0.8339, 0.014], ["Ta", 0.2125, 0.1884, 0.7805], ["Si", 0.4053, 0.5466, 0.9717], ["O", 0.7654, 0.2372, 0.4033], ["O", 0.6953, 0.4227, 0.187], ["Ta", 0.6432, 0.1602, 0.4509], ["Si", 0.4047, 0.4831, 0.3538], ["O", 0.3551, 0.1874, 0.2574], ["Ta", 0.8035, 0.8418, 0.8731], ["O", 0.7317, 0.406, 0.9755], ["O", 0.5041, 0.7998, 0.3467], ["Ta", 0.7315, 0.1254, 0.7664], ["O", 0.8899, 0.3184, 0.2186], ["O", 0.7649, 0.3021, 0.7801], ["Ta", 0.3629, 0.31, 0.1252], ["O", 0.4166, 0.4081, 0.2395], ["O", 0.333, 0.4009, 0.4448], ["O", 0.5277, 0.0636, 0.7651], ["O", 0.8113, 0.5742, 0.3559], ["O", 0.8959, 0.2533, 0.9983], ["Ta", 0.4044, 0.2946, 0.552], ["Ta", 0.888, 0.4883, 0.4827], ["O", 0.3097, 0.0142, 0.7624], ["O", 0.0278, 0.6963, 0.7127], ["Si", 0.2252, 0.9544, 0.8551], ["O", 0.5276, 0.5119, 0.9193], ["O", 0.8928, 0.1388, 0.7782], ["Ta", 0.5963, 0.5312, 0.5702], ["Si", 0.2644, 0.7879, 0.5215], ["O", 0.9435, 0.8777, 0.7955], ["Si", 0.0468, 0.8322, 0.7231], ["Ta", 0.2086, 0.1356, 0.2365], ["Ta", 0.6348, 0.4166, 0.8459], ["O", 0.5163, 0.8323, 0.1194], ["O", 0.4275, 0.8268, 0.7382], ["O", 0.1854, 0.7706, 0.4086], ["O", 0.5375, 0.2945, 0.8268], ["Ta", 0.779, 0.3067, 0.1066], ["O", 0.299, 0.2855, 0.6721], ["O", 0.7453, 0.9665, 0.7806], ["Ta", 0.7331, 0.5718, 0.2169], ["O", 0.3347, 0.6167, 0.8679], ["O", 0.9872, 0.0996, 0.4656], ["O", 0.523, 0.5066, 0.4237], ["O", 0.0513, 0.894, 0.5966], ["Si", 0.5192, 0.789, 0.4829], ["O", 0.7006, 0.9614, 0.1385], ["O", 0.4853, 0.2401, 0.0552], ["O", 0.9463, 0.3456, 0.453], ["O", 0.1657, 0.8474, 0.7952], ["O", 0.2999, 0.8064, 0.1842], ["O", 0.6734, 0.145, 0.913], ["O", 0.6108, 0.6923, 0.5311], ["O", 0.0917, 0.6115, 0.1757], ["O", 0.2856, 0.91, 0.9738], ["O", 0.6621, 0.8481, 0.9524], ["O", 0.3569, 0.6062, 0.3105], ["O", 0.9715, 0.7692, 0.257], ["O", 0.5309, 0.9109, 0.5482], ["O", 0.4169, 0.6277, 0.0793]]}, "run_times": ["r²SCAN and HSE06 on the channel's crystal in our DFT code (4 atoms): 11 s on 16 vCPUs (Intel Xeon).", "melt, quench and vibrations of the glass with PET-MAD, 6 runs (104 atoms): 1,249 to 1,874 s each on 4 vCPUs (AMD EPYC, Intel Xeon).", "r²SCAN relaxation of the glass in our DFT code, 6 runs (104 atoms): 142 to 403 s each on 16 vCPUs (AMD EPYC, Intel Xeon).", "levels of the glass in our DFT code, once with HSE06 and twice with dielectric-dependent PBE0, 6 runs (104 atoms): 232 to 567 s each on 16 vCPUs (AMD EPYC, Intel Xeon).", "melt and quench of the insulator on the channel with PET-MAD, 10 runs (284 atoms): 684 to 1,584 s each on 16 vCPUs (AMD EPYC, Intel Xeon).", "r²SCAN relaxation of the stack in our DFT code, 10 runs (374 atoms): 424 to 780 s each on 16 vCPUs (AMD EPYC)."]}